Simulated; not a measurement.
{"formula": "BaTiSi3O9", "space_group": "P-6c2", "property": "Seebeck coefficient against doping and temperature", "of": {"carriers": "holes"}, "method": {"name": "Boltzmann equation at a constant relaxation time, on HSE06's bands with spin–orbit coupling, as our own script fitted them to its levels and r²SCAN's", "program": "The DFT code and BoltzTraP2 26.3.1", "known_error": "In our only tests with gaps over 1 eV in r²SCAN, on three oxides and TiCoSb, whose gaps reach 2.2 eV, it fell short of all 14 measured coefficients, typically by a third. Our checks add no k-points between the lines that a note describes, so a value can occasionally be off by several times what they show, above all where many bands cross near an edge, as in a supercell."}, "notes": ["Each mass is that of one parabolic band with as many holes and the same conductivity or Seebeck coefficient.", "The values without an axis are for grains of all orientations side by side.", "While one sign of carrier conducts, the coefficient depends on how the relaxation time changes with energy, and not on its length. The second set of values has scattering in proportion to the density of states, which in doped crystals missed measurements by more, nearly always falling short, and sometimes had the wrong sign.", "Doping only moves the Fermi level in the static crystal's bands, which is crude at 10²¹ per cm³. Phonon drag and polarons are left out, and whether the crystal can be so doped or so heated isn't calculated.", "The remaining notes are on the crystal's structure and ground state.", "In a wide-gap oxide of Ti, V, Nb, Ta, Mo or W, the gap in r²SCAN is typically 0 to 15% below the measured edge of absorption, by our tests."], "caution": "Some of these results are doubtful; see the notes after them.", "structure": {"cell": {"a": 6.653, "c": 9.797}, "sites": [["Ba", "2a", 0, 0, 0], ["Ti", "2c", "1/3", "2/3", 0], ["Si", "6k", 0.448, 0.0443, 0.25], ["O", "6k", 0.4123, 0.2722, 0.25], ["O", "12l", 0.0969, 0.4211, 0.1131]], "relaxed_in": "r²SCAN", "starting_structure": "a measured one from the Crystallography Open Database"}, "values": {"net_doping_per_cm3": [1e+18, 1e+19, 1e+20, 1e+21], "seebeck_coefficient_microvolt_per_K": {"300 K": [696, 497, 299, 106], "600 K": [760, 561, 363, 169], "900 K": [796, 598, 400, 203]}, "seebeck_coefficient_with_scattering_by_density_of_states_microvolt_per_K": {"300 K": [692, 494, 295, 92], "600 K": [736, 538, 339, 138], "900 K": [766, 567, 369, 169]}, "seebeck_coefficient_by_axis_microvolt_per_K": {"a": {"300 K": [684, 485, 287, 92], "600 K": [741, 542, 344, 148], "900 K": [777, 578, 380, 183]}, "c": {"300 K": [700, 501, 303, 110], "600 K": [765, 567, 369, 175], "900 K": [802, 603, 405, 208]}}, "conductivity_over_relaxation_time_1e18_per_ohm_m_s": {"300 K": [0.011, 0.11, 1.0, 9.9], "600 K": [0.0095, 0.095, 0.94, 8.9], "900 K": [0.0082, 0.082, 0.82, 7.7]}, "conductivity_over_relaxation_time_by_axis_1e18_per_ohm_m_s": {"a": {"300 K": [0.0042, 0.042, 0.41, 3.5], "600 K": [0.0033, 0.033, 0.33, 2.9], "900 K": [0.0026, 0.026, 0.26, 2.3]}, "c": {"300 K": [0.023, 0.23, 2.3, 23], "600 K": [0.022, 0.22, 2.2, 21], "900 K": [0.019, 0.19, 1.9, 18]}}, "fermi_level_below_the_valence_band_top_eV": {"300 K": [-0.16, -0.1, -0.04, 0.05], "600 K": [-0.36, -0.24, -0.11, 0.03], "900 K": [-0.57, -0.39, -0.21, -0.02]}, "conductivity_mass_in_electron_masses": {"300 K": [2.7, 2.7, 2.7, 2.9], "600 K": [3.0, 3.0, 3.0, 3.2], "900 K": [3.4, 3.4, 3.5, 3.7]}, "seebeck_mass_in_electron_masses": {"300 K": [4.8, 4.8, 4.7, 3.9], "600 K": [3.9, 3.9, 3.9, 3.6], "900 K": [3.5, 3.5, 3.5, 3.3]}, "highest_power_factor_over_relaxation_time_1e10_W_per_m_K2_s": {"300 K": 13, "600 K": 25, "900 K": 32}, "doping_at_that_power_factor_per_cm3": {"300 K": 4e+20, "600 K": 1e+21, "900 K": 1e+21}, "seebeck_coefficient_at_that_power_factor_microvolt_per_K": {"300 K": 174, "600 K": 169, "900 K": 203}, "gap_of_these_bands_eV": 5.04}, "ground_state": {"method": "r²SCAN", "program": "dft", "energy_above_hull_meV_per_atom": 0, "magnetic_order": "none"}, "notes_on_the_results": {"notes": ["The bands are r²SCAN's, corrected by a fit to HSE06's own levels at 36 k-points. Near the edges the fit misses a point that is left out of it by about 1 meV, on average.", "The bands have a gap of 5.04 eV, against a gap of 3.69 eV in r²SCAN with spin–orbit coupling.", "Within 0.3 eV of their top, the valence bands have maxima at K (one valley, with one spin), at M (one valley, with one spin), at K (2 valleys, 0.10 eV lower), at Γ (one valley, shared by 3 bands of one spin, 0.22 eV lower) and further off at other points. Valleys with a barrier of under 15 meV between them count as one. Where the coupling parts the spins, a valley that is named for a point may lie beside it. Where two bands cross, the interpolation can make the crossing look like a valley.", "The sums count the calculated bands' states within 1.2 eV of the band edges, with BoltzTraP2's limit on the Fermi function's argument (fd._FD_XMAX) set to 60. For the second set, our script finds the mean squared velocity at each energy in bins of 0.005 meV, on up to eight randomly shifted k-meshes.", "BoltzTraP2 interpolated the bands from 171 k-points that symmetry leaves distinct, and misses further points near the edges by about 1 meV. The crystal's lattice planes lie up to 9.8 Å apart, so each k-point near a band edge was put on a line of 16 across the zone, at right angles to those planes. As a check, the sums were repeated with lines of half as many, and with a Fourier series that is smoother from one line to the next, each time with other random shifts. That changes the given tables of Seebeck coefficients and conductivities by 5% or less, with a coefficient's size taken as at least 86 μV/K and at most 500.", "The highest power factor is sought among the dopings of 10¹⁷ to 10²¹ per cm³ that give the coefficient the carriers' own sign, and leave the Fermi level within 0.5 eV of the gap. At 600 and 900 K it is still rising at one of those limits."]}, "run_times": {"this_property": ["r²SCAN+SOC single point with band energies, 7 runs (28 atoms, 48 k-points): from 22 s (bands at 4 k-points) to 4.0 min (bands at 47 k-points) on 16 vCPUs, summing to 10 min.", "Gaussian-process model of a hybrid's correction to the bands, 3 runs: 1 to 2 s each on 4 vCPUs (AMD EPYC), summing to 5 s.", "HSE06+SOC single point with band energies, 5 runs (28 atoms, 18 k-points, bands at 6 k-points, light settings): 2.9 to 3.7 min each on 32 vCPUs (AMD EPYC), summing to 17 min.", "BoltzTraP2, band interpolation and Boltzmann transport, 3 runs (28 atoms, 34 bands): from 60 s (95 irreducible k-points) to 95 s (171 irreducible k-points) on 4 vCPUs (AMD EPYC), summing to 4.0 min.", "BoltzTraP2, band interpolation and search for valleys (28 atoms, 34 bands, 83 irreducible k-points): 5 s on 4 vCPUs (AMD EPYC).", "Together these used 12 vCPU-hours."]}}